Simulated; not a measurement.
{"formula": "Ba2AlTe4", "space_group": "P2_1/m", "property": "Bader charges", "method": {"name": "r²SCAN+rVV10, with Bader's analysis of the density", "program": "our DFT code", "known_error": "In our tests on over 100 crystals, our DFT code's and VASP's mean charges of an element differed by 0.01 e in the median, and by about 0.3 e at most, in perchlorates, where our DFT code's match a calculation with all the electrons."}, "notes": ["Sites are numbered by element in the order of the structure's list, and are given only where an element's atoms differ by 0.05 e or more.", "A Bader charge is not an oxidation state: in a salt it's usually smaller, and in an alloy it also counts how the atoms share the space.", "Our own script averages the atoms' charges, and gives any maximum of the density on a bond between two like atoms of a non-metal or metalloid to those atoms.", "Electrons between the atoms, as in an electride, count as an atom's unless the density has a maximum there.", "The values leave out spin–orbit coupling."], "values": {"mean_charges_e": {"Ba": 1.42, "Al": 1.96, "Te": -1.2}, "charges_of_unlike_sites_e": {"Te1": -1.36, "Te2": -1.37, "Te3": -1.04}, "mean_basin_volumes_Å3": {"Ba": 28.5, "Al": 8.3, "Te": 47.4}}, "structure": {"cell": {"a": 8.034, "b": 6.759, "c": 9.853, "beta": 107.74}, "sites": [["Ba", "2e", 0.219, 0.25, 0.4274], ["Ba", "2e", 0.2627, 0.25, 0.9439], ["Al", "2e", 0.7522, 0.25, 0.8092], ["Te", "2e", 0.8994, 0.25, 0.0804], ["Te", "2e", 0.9233, 0.25, 0.6253], ["Te", "4f", 0.4914, 0.5085, 0.7346]], "relaxed_in": "r²SCAN+rVV10", "starting_structure": "a calculated one from the Alexandria database"}, "ground_state": {"method": "r²SCAN+rVV10", "program": "our DFT code", "energy_above_hull_meV_per_atom": 17, "magnetic_order": "none"}, "run_times": {"this_property": ["Our DFT code, r²SCAN+rVV10 single point with Bader charges (14 atoms, 180 k-points): 28 s on 16 vCPUs (AMD EPYC)."]}}